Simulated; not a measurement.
{"formula": "TlTaWO6", "space_group": "Ima2", "property": "phonon spectrum", "method": {"name": "harmonic phonons by finite displacements in r²SCAN", "program": "The DFT code for the forces and phonopy 4.13 for the interpolation, with our own scripts for the force constants and sums", "known_error": "In our tests of r²SCAN on insulators without moments, the highest optical frequency at Γ, without any longitudinal shift, was typically 1.3% from the measured one (91 crystals) and the entropy at 298 K 1.2% (62), with nine in ten within about 6 and 4%, but one soft polar mode was 30% too low."}, "notes": ["The force constants are from frozen waves at 5 distinct wavevectors, on a superlattice that is at least 14 Å across.", "The LO–TO splitting is from Born charges and ε∞ found by perturbation theory with r²SCAN.", "The optical frequencies at Γ are without the shift of the longitudinal modes.", "The sums over the modes are given whether or not the crystal survives to each temperature, and leave out anharmonicity and thermal expansion.", "An instability between the calculated wavevectors could be missed, as could a weak one to a uniform strain.", "The Debye temperature is that of a Debye spectrum with the same mean frequency, and can lie far from the usual one, which rests on the sound waves.", "The dispersion's lines are in the reciprocal axes of the conventional cell, and run from Γ up to the wave that doubles the primitive cell. A point with * is interpolated, which is least sure for the lowest branches, and can make a real mode imaginary. At ζ = 0 the longitudinal modes have their shift for that direction.", "Wavevectors q are in the reciprocal axes of the conventional cell. After ≡ comes the shortest equivalent one.", "The vibrations are calculated without spin–orbit coupling, which can shift them with such heavy atoms.", "The remaining notes are on the crystal's structure and ground state.", "In a wide-gap oxide of Ti, V, Nb, Ta, Mo or W, the gap in r²SCAN is typically 0 to 15% below the measured edge of absorption, by our tests.", "With spin–orbit coupling a gap in r²SCAN is usually too narrow, so it needn't be nearer the real one than the gap without."], "caution": "The crystal's structure or ground state is in some doubt; see the notes after the results.", "structure": {"cell": {"a": 7.339, "b": 10.179, "c": 7.562}, "sites": [["Tl", "4b", 0.25, 0.1465, 0], ["Ta", "4a", 0, 0, 0.3906], ["W", "4b", 0.25, 0.7429, 0.1666], ["O", "4b", 0.25, 0.0673, 0.3701], ["O", "4b", 0.25, 0.6809, 0.3839], ["O", "8c", 0.0686, 0.629, 0.696], ["O", "8c", 0.0696, 0.6291, 0.0648]], "relaxed_in": "r²SCAN", "starting_structure": "a calculated one from the Materials Project"}, "values": {"has_imaginary_modes": false, "highest_frequency_cm-1": 982, "optical_frequencies_at_gamma_cm-1": [17, 23, 33, 34, 39, 46, 49, 51, 72, 111, 114, 135, 144, 172, 205, 213, 223, 224, 234, 245, 246, 250, 278, 292, 296, 324, 325, 341, 342, 353, 366, 371, 372, 402, 409, 419, 431, 467, 497, 524, 550, 574, 599, 602, 658, 669, 792, 796, 924, 957, 978], "highest_longitudinal_frequency_at_gamma_cm-1": 982, "frequencies_at_zone_boundary_cm-1": {"q = (1/2, 1/2, 0)": [16, 20, 31, 35, 37, 40, 43, 51, 63, 117, 120, 126, 135, 140, 142, 154, 180, 197, 200, 216, 226, 230, 256, 256, 265, 280, 285, 298, 330, 336, 345, 362, 362, 367, 381, 395, 412, 415, 437, 445, 466, 468, 531, 588, 622, 629, 636, 663, 778, 792, 837, 921, 948, 980], "q = (0, 1/2, 1/2)": [16, 20, 23, 31, 37, 38, 43, 51, 52, 98, 108, 117, 125, 135, 136, 139, 172, 196, 196, 213, 229, 241, 247, 262, 268, 277, 283, 289, 324, 333, 342, 364, 367, 380, 381, 401, 406, 413, 419, 433, 468, 490, 514, 576, 583, 631, 653, 662, 734, 782, 887, 925, 962, 966], "q = (1/2, 0, 1/2)": [17, 17, 31, 31, 39, 39, 45, 45, 95, 95, 113, 113, 136, 136, 151, 151, 187, 187, 217, 217, 225, 225, 250, 250, 270, 270, 289, 289, 338, 338, 344, 344, 383, 383, 392, 392, 408, 408, 450, 450, 459, 459, 556, 556, 623, 623, 652, 652, 771, 771, 902, 902, 961, 961], "q = (0, 0, 1) ≡ (0, 1, 0)": [19, 22, 23, 30, 37, 43, 47, 47, 117, 118, 127, 128, 133, 135, 147, 169, 182, 194, 212, 213, 220, 222, 243, 264, 266, 287, 289, 325, 333, 338, 344, 355, 368, 376, 393, 402, 408, 410, 421, 434, 459, 475, 504, 612, 616, 638, 639, 660, 782, 787, 887, 915, 926, 982]}, "dispersion_cm-1": {"(ζ, 0, 0)": {"ζ = 0": [0, 0, 0, 17, 23, 33, 38, 46, 49, 49, 51, 72, 111, 135, 144, 172, 197, 205, 223, 224, 234, 234, 246, 249, 250, 278, 292, 296, 324, 325, 341, 347, 353, 366, 372, 403, 409, 419, 431, 449, 467, 497, 550, 564, 599, 602, 658, 668, 792, 796, 799, 924, 957, 978], "ζ = 1/2*": [16, 20, 30, 34, 37, 45, 55, 81, 93, 95, 98, 136, 136, 138, 149, 167, 190, 195, 202, 205, 227, 238, 246, 253, 275, 281, 294, 303, 316, 328, 346, 349, 365, 376, 377, 405, 409, 419, 439, 445, 464, 471, 537, 595, 623, 626, 635, 667, 782, 790, 846, 907, 955, 980], "ζ = 1": [19, 22, 23, 30, 37, 43, 47, 47, 117, 118, 127, 128, 133, 135, 147, 169, 182, 194, 212, 213, 220, 222, 243, 264, 266, 287, 289, 325, 333, 338, 344, 355, 368, 376, 393, 402, 408, 410, 421, 434, 459, 475, 504, 612, 616, 638, 639, 660, 782, 787, 887, 915, 926, 982]}, "(0, ζ, 0)": {"ζ = 0": [0, 0, 0, 23, 25, 33, 34, 39, 46, 49, 51, 72, 114, 133, 144, 172, 186, 205, 213, 223, 224, 241, 245, 246, 277, 282, 292, 296, 324, 337, 342, 353, 357, 371, 372, 402, 409, 419, 431, 434, 468, 497, 524, 574, 599, 602, 658, 669, 790, 792, 801, 924, 957, 982], "ζ = 1/2*": [21, 21, 22, 31, 35, 45, 45, 53, 80, 86, 88, 99, 125, 137, 137, 180, 185, 196, 206, 213, 219, 231, 252, 264, 271, 282, 290, 306, 323, 338, 347, 356, 360, 372, 380, 393, 412, 417, 421, 438, 459, 489, 512, 591, 603, 612, 659, 660, 782, 790, 833, 923, 946, 982], "ζ = 1": [19, 22, 23, 30, 37, 43, 47, 47, 117, 118, 127, 128, 133, 135, 147, 169, 182, 194, 212, 213, 220, 222, 243, 264, 266, 287, 289, 325, 333, 338, 344, 355, 368, 376, 393, 402, 408, 410, 421, 434, 459, 475, 504, 612, 616, 638, 639, 660, 782, 787, 887, 915, 926, 982]}, "(0, 0, ζ)": {"ζ = 0": [0, 0, 0, 17, 24, 33, 34, 39, 46, 51, 51, 84, 111, 114, 135, 144, 205, 213, 215, 223, 234, 236, 245, 250, 277, 278, 292, 296, 325, 328, 341, 342, 359, 366, 371, 403, 409, 418, 431, 445, 467, 519, 524, 550, 574, 602, 652, 658, 669, 796, 885, 924, 961, 978], "ζ = 1/2*": [15, 21, 24, 29, 42, 45, 50, 82, 83, 93, 98, 113, 116, 134, 140, 161, 167, 207, 210, 215, 228, 233, 250, 269, 271, 276, 280, 285, 316, 337, 355, 360, 378, 379, 387, 399, 410, 410, 412, 434, 468, 492, 516, 576, 591, 622, 659, 663, 705, 789, 895, 926, 954, 973], "ζ = 1": [19, 22, 23, 30, 37, 43, 47, 47, 117, 118, 127, 128, 133, 135, 147, 169, 182, 194, 212, 213, 220, 222, 243, 264, 266, 287, 289, 325, 333, 338, 344, 355, 368, 376, 393, 402, 408, 410, 421, 434, 459, 475, 504, 612, 616, 638, 639, 660, 782, 787, 887, 915, 926, 982]}}, "density_of_states": {"bin_width_cm-1": 50, "percent_of_modes": [12, 6, 9, 5, 9, 9, 6, 9, 8, 4, 2, 3, 4, 3, 1, 3, 0, 2, 2, 3]}, "mean_frequency_cm-1": 344, "mean_frequency_by_element_cm-1": {"Tl": 32, "Ta": 172, "W": 198, "O": 449}, "debye_temperature_of_the_mean_frequency_K": 660, "widest_gap_cm-1": 0, "zero_point_energy_meV_per_atom": 64.0, "vibrational_free_energy_meV_per_atom": {"50 K": 63, "100 K": 59, "200 K": 44, "298 K": 22, "600 K": -84, "1000 K": -278}, "vibrational_entropy_J_per_K_mol_atoms": {"50 K": 4.8, "100 K": 9.8, "200 K": 18.5, "298 K": 25.6, "600 K": 40.5, "1000 K": 52.6}, "isochoric_heat_capacity_J_per_K_mol_atoms": {"50 K": 5.2, "100 K": 9.6, "200 K": 15.8, "298 K": 19.2, "600 K": 23.0, "1000 K": 24.2}, "isochoric_specific_heat_at_298_K_J_per_g_K": 0.26, "mean_on_site_force_constant_N_per_m": {"Tl": 19, "Ta": 465, "W": 720, "O": 243}, "rms_displacement_along_one_axis_at_298_K_Å": {"Tl": 0.235, "Ta": 0.075, "W": 0.07, "O": 0.092}, "rms_displacement_along_one_axis_at_0_K_Å": {"Tl": 0.055, "Ta": 0.029, "W": 0.028, "O": 0.057}, "rms_displacement_by_axis_at_298_K_Å": {"Tl": {"a": 0.2, "b": 0.321, "c": 0.151}, "Ta": {"a": 0.065, "b": 0.076, "c": 0.081}, "W": {"a": 0.074, "b": 0.069, "c": 0.066}, "O": {"a": 0.09, "b": 0.092, "c": 0.092}}}, "ground_state": {"method": "r²SCAN", "program": "dft", "energy_above_hull_meV_per_atom": 0, "magnetic_order": "none"}, "notes_on_the_results": {"notes": ["The zone's boundary is listed only where a wave doubles the cell. The softest mode there has 99% of its kinetic energy on Tl, and moves the atoms mostly along b. Tl moves furthest.", "The spectrum has no gap wider than 6 cm⁻¹.", "The remaining notes are on the crystal's structure and ground state.", "The crystal's relaxation moved far from the starting structure."]}, "run_times": {"this_property": ["r²SCAN single point (18 atoms, 4×4×4 k-mesh): 22 s on 4 vCPUs (Intel Xeon).", "r²SCAN single point, 133 runs: from 6 s (18 atoms, 4×4×4 k-mesh) to 61 s (36 atoms, 32 k-points) on 16 vCPUs, summing to 42 min.", "r²SCAN DFPT permittivity and Born charges with their ground state (18 atoms, 45 k-points, further k-points of its own for the field's response): 15 s on 16 vCPUs (AMD EPYC).", "phonopy, phonon spectrum and thermal properties from given force constants (18 atoms): 26 s on 4 vCPUs (Intel Xeon).", "phonopy, phonon density of states from given force constants (18 atoms): 15 s on 4 vCPUs (Intel Xeon).", "phonopy, phonon dispersion from given force constants (18 atoms): 2 s on 4 vCPUs (Intel Xeon).", "Together these used 11 vCPU-hours."]}}